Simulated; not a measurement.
{"formula": "SrAu4As2", "space_group": "P4_2/mnm", "property": "plasma frequency and Fermi velocity", "method": {"name": "r²SCAN", "program": "The DFT code and BoltzTraP2 26.3.1", "known_error": "In our tests on 28 metals, its plasma frequencies missed the measured ones by 13% in the median and were mostly too high, most of all in the magnets Fe and FeSn, at 1.7 and 2.6 times the measured."}, "notes": ["BoltzTraP2 interpolated the bands from 490 irreducible k-points. The sums over the Fermi surface are at 300 K, without spin–orbit coupling. The plasma frequency is Drude's, unscreened. All electrons are taken to have one mean free path λ, which isn't calculated. Correlations that make electrons heavier are left out."], "values": {"plasma_frequency_eV": 3.72, "rms_fermi_velocity_1e5_m_per_s": 6.15, "resistivity_times_mean_free_path_1e-16_ohm_m2": 23.4, "lowest_plasma_frequency_eV": 3.09, "highest_plasma_frequency_eV": 4.73, "resistivity_times_mean_free_path_along_best_axis_1e-16_ohm_m2": 14.7, "resistivity_times_mean_free_path_along_worst_axis_1e-16_ohm_m2": 33.3}, "structure": {"cell": {"a": 8.192, "c": 4.328}, "sites": [["Sr", "2a", 0, 0, 0], ["Au", "8i", 0.1762, 0.5704, 0], ["As", "4f", 0.2722, 0.2722, 0]], "relaxed_in": "r²SCAN", "starting_structure": "a calculated one from the Alexandria database"}, "ground_state": {"method": "r²SCAN", "program": "dft", "energy_above_hull_meV_per_atom": 106, "magnetic_order": "none"}, "notes_on_the_results": {"notes": ["The plasma frequency is 3.09 eV in the ab plane and 4.73 along c, with a root mean square of 3.72. On their own k-mesh, these sums have 0.29 states per eV and atom at the Fermi level.", "The resistivity times λ is 33.3 × 10⁻¹⁶ Ω m² in the ab plane and 14.7 along c, with a harmonic mean of 23.4."]}, "run_times": {"this_property": ["r²SCAN single point with band energies, 7 runs (14 atoms, 160 k-points): from 19 s (bands at 40 k-points) to 39 s (bands at 490 k-points) on 16 vCPUs (Intel Xeon), summing to 3.4 min.", "BoltzTraP2, band interpolation and Boltzmann transport, 4 runs (14 atoms, 7 bands): from 6 s (40 irreducible k-points) to 9 s (195 irreducible k-points) on 4 vCPUs (AMD EPYC), summing to 29 s.", "Together these used 57 vCPU-minutes."]}}